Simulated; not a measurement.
{"formula": "Ta6FeIn", "space_group": "Pm-3", "property": "electric field gradients and quadrupole couplings", "method": {"name": "r²SCAN", "program": "dft", "known_error": "In our tests on 74 crystals, none a known magnet or with a U, 83 quadrupole couplings lay typically 10% from the measured ones, but small ones can be far off, and in four salts with nearly degenerate d orbitals Fe's Mössbauer splittings were mostly 1.6 to 3 times too large."}, "notes": ["The gradients are for atoms at rest. Vzz is the tensor's principal value of largest size. A coupling is the size of eQVzz/h, for the isotope's tabulated quadrupole moment Q (Stone, IAEA, INDC(NDS)-0833, 2021).", "Spin–orbit coupling is left out, which can move the gradients at and beside Ta and In. In our tests it moved some heavy elements' by next to nothing, and Bi's in Bi₂Se₃ by over half.", "The gradients are those of the magnetic state, whose order, uneven filling of the orbitals or slight distortion can give a site a gradient or an asymmetry that the structure's symmetry forbids. Where it makes a site's atoms differ, the largest is given. An NQR line leaves out the hyperfine field of that order, which would split it.", "The remaining notes are on the crystal's structure and ground state.", "r²SCAN puts the magnetic metals Cr, Fe and Co too low in energy beside many of their compounds, so one that has been made can seem unstable, most of all where that element is among its competing phases.", "r²SCAN can give a metal moments that are too large, or that the real one lacks, and can choose the wrong order."], "caution": "Some of these results are doubtful; see the notes after them.", "structure": {"cell": {"a": 5.199}, "sites": [["Ta", "6f", 0.2434, 0, 0.5], ["Fe", "1a", 0, 0, 0], ["In", "1b", 0.5, 0.5, 0.5]], "relaxed_in": "r²SCAN", "starting_structure": "a guess, made by putting other elements into a structure that a learned potential had relaxed, and scaling its cell"}, "values": {"sites": {"Ta": {"Vzz_1e21_V_per_m2": 18.8, "asymmetry": 1.0, "isotope": "181Ta", "quadrupole_coupling_size_MHz": 1440, "highest_NQR_line_MHz": 276}, "Fe": {"Vzz_1e21_V_per_m2": 0.0}, "In": {"Vzz_1e21_V_per_m2": 0.0}}}, "ground_state": {"method": "r²SCAN", "program": "dft", "energy_above_hull_meV_per_atom": 96, "magnetic_order": "antiferromagnetic"}, "notes_on_the_results": {"notes": ["By Löwdin's projections, Ta's d orbitals hold 4.15 electrons, and dxy + dx²−y² − (dxz + dyz)/2 − dz² is −0.21, with z along the axis of Vzz. These counts move charge from anions to cations, so they compare only between sites with like neighbours, and to about 0.03 electron. A positive imbalance makes Vzz more positive, but uneven p orbitals, which aren't counted, often outweigh it.", "Where the asymmetry is near 1, Vzz's sign and axis say little."]}, "run_times": {"this_property": ["r²SCAN single point with electric field gradients, 2 runs (16 atoms, spin-polarised): 14 s (7×7×7 k-mesh) and 21 s (9×9×9 k-mesh) on 16 vCPUs (AMD EPYC).", "r²SCAN single point (16 atoms, 7×7×7 k-mesh, spin-polarised): 15 s on 16 vCPUs (AMD EPYC).", "Together these used 13 vCPU-minutes."]}}